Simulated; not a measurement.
{"material": "amorphous Si₅₃Al₄₇ oxynitride with 42% N", "family": "silicate glasses and oxynitrides", "design": {"base": "Si", "second": "Al", "second_percent": 47, "third": null, "third_percent": 0, "fourth": null, "fourth_percent": 0, "nitrogen": 42}, "nominal_atomic_percent": {"Al": 19.12, "N": 24.92, "O": 34.41, "Si": 21.56}, "method": "One cell of this glass, which learned potentials quenched from the melt and DFT then relaxed. One cell's values scatter about the glass's. Springs kept the hot anions from pairing. So fast a quench leaves more disorder than a real glass has, and the composition may really crystallise or unmix. VASP then calculated the cells in r²SCAN+rVV10 at one k-point, without spin. A cell counts as relaxed if no force is over 0.15 eV/Å. A learned potential proposes how the ions follow a strain or a field, and directions in which it slides are pinned. That can leave one cell's modulus a fifth too high. The moduli are Voigt's averages, an upper bound. Neighbours are counted within 1.32 times the cation's usual distance to its three nearest anions, and their means are over the cations. The mean bond length averages each kind of bond's median. The formation energy is from the elements' crystals and molecules, whose runs had their own cutoff and k-meshes, with no correction. The electrons' responses are plain r²SCAN's. The spectrum is of independent electrons on a finer mesh, with the empty bands raised by HSE06's shift. Tauc's line is fitted where α is 30,000 to 200,000 per cm, and no gap is given where it ends well below the cells' lowest transitions. The index is at 633 nm, from ε∞ in a finite field, with that spectrum's dispersion.", "check_against_measurements": {"summary": "Against measurements on dense films and bulk glasses of oxides and oxynitrides, this method's mean error, and its root-mean-square error in a change, were: density 1% low and 5% (45 cases); Young's modulus 18% low and 21% (29 cases); index 1% high and 3% (34 cases); dielectric constant κ 3% low and 37% (76 cases); Tauc gap 13% low and 23% (31 cases, and 1 with no value). Over amorphous materials of all sorts, they were 1% high and 2% for 50 bond lengths, and 1% high and 13% for 53 coordination numbers. No formation energy or thermal conductivity was compared.", "properties": {"density": {"bar": "met", "least_change_taken_as_resolved": "12%"}, "Young's modulus": {"bar": "missed, with an error in a change of 21% (23% among films), against a bar of 11% and 64% for predicting no change", "least_change_taken_as_resolved": "26%"}, "refractive index": {"bar": "missed, with an error in a change of 4.1% among films, against a bar of 3.5% and 19% for predicting no change", "least_change_taken_as_resolved": "7%"}, "dielectric constant κ": {"bar": "missed, with an error in a change of 37% (45% among films), against a bar of 15% and 90% for predicting no change", "least_change_taken_as_resolved": "45%"}, "Tauc gap": {"bar": "missed, with an error in a change of 23%, against a bar of 9% and 39% for predicting no change", "least_change_taken_as_resolved": "26%"}, "mean bond length": {"bar": "missed, with an error in a change of 2.7% among films, against a bar of 2% and 22% for predicting no change", "least_change_taken_as_resolved": "4%"}, "mean coordination number": {"bar": "missed, with an error in a change of 13% (15% among films), against a bar of 10% and 69% for predicting no change", "least_change_taken_as_resolved": "17%"}}}, "atoms_in_the_cell": {"Al": 19, "N": 25, "O": 35, "Si": 22}, "density_g_per_cm3": 2.844, "youngs_modulus_gpa": 151.249, "mean_coordination": 4.098, "mean_bond_length_angstrom": 1.761, "formation_energy_ev_per_atom": -2.171, "bulk_modulus_gpa": 101.064, "shear_modulus_gpa": 60.472, "failures": [], "structure_from_the_learned_potential": {"cubic_cell_side_angstrom": 10.61, "positions_angstrom": {"Al": [[3.666, 9.663, 2.834], [8.447, 9.365, 5.403], [3.947, 3.117, 10.031], [7.808, 6.76, 6.78], [2.703, 1.952, 8.006], [0.817, 10.144, 4.701], [7.395, 3.574, 8.014], [1.763, 7.122, 3.678], [3.412, 4.191, 2.397], [6.747, 0.405, 9.227], [9.674, 7.481, 4.112], [6.712, 1.331, 6.468], [8.877, 3.624, 2.77], [6.312, 4.682, 1.033], [0.839, 8.134, 0.244], [3.995, 2.976, 5.339], [4.773, 6.602, 5.459], [8.74, 4.294, 0.18], [6.404, 6.476, 9.299]], "N": [[9.955, 4.51, 1.548], [7.577, 7.738, 8.41], [2.571, 1.662, 9.977], [1.11, 9.943, 0.507], [2.913, 3.886, 0.763], [2.334, 10.58, 3.746], [7.484, 5.895, 0.263], [5.387, 9.83, 3.458], [3.383, 8.309, 7.622], [3.148, 7.606, 4.906], [4.55, 4.739, 5.822], [3.697, 8.031, 1.797], [5.325, 1.636, 5.235], [4.016, 3.173, 8.252], [5.613, 9.813, 8.352], [7.567, 3.359, 1.479], [1.101, 9.193, 6.259], [8.844, 3.517, 9.144], [7.367, 10.175, 6.493], [1.115, 1.824, 1.697], [2.245, 7.353, 9.968], [9.341, 7.746, 5.989], [6.141, 7.513, 6.305], [3.671, 9.624, 10.094], [6.129, 4.949, 8.325]], "O": [[9.067, 6.886, 2.415], [1.116, 6.817, 7.465], [3.179, 0.324, 7.64], [3.106, 2.779, 3.49], [0.591, 2.174, 7.849], [3.419, 0.521, 1.635], [3.461, 5.718, 8.119], [9.429, 0.17, 1.87], [0.552, 8.443, 3.778], [5.482, 3.276, 0.267], [10.208, 8.587, 8.497], [8.254, 10.157, 9.436], [8.434, 4.548, 4.191], [7.882, 2.794, 6.29], [5.489, 7.096, 3.635], [10.138, 1.348, 10.189], [9.53, 2.218, 3.493], [5.012, 7.166, 10.137], [9.597, 10.248, 4.399], [6.68, 1.855, 8.188], [0.7, 3.592, 9.975], [7.466, 0.69, 3.716], [9.23, 8.0, 0.105], [5.551, 1.881, 2.535], [7.831, 8.391, 4.036], [2.4, 2.685, 6.235], [6.485, 0.865, 0.275], [0.889, 6.961, 1.58], [0.274, 6.003, 3.809], [4.972, 5.242, 2.015], [10.402, 3.683, 5.834], [6.905, 8.179, 1.691], [0.542, 1.162, 5.358], [2.975, 5.792, 3.125], [8.397, 5.139, 6.748]], "Si": [[2.393, 1.351, 2.797], [5.84, 0.868, 3.813], [10.262, 2.63, 9.176], [8.81, 4.011, 5.658], [2.518, 6.967, 8.357], [3.955, 9.749, 8.402], [6.413, 8.508, 3.245], [8.752, 8.692, 9.212], [0.764, 2.446, 6.184], [1.689, 2.836, 0.4], [4.581, 4.624, 7.588], [2.637, 0.134, 0.161], [3.716, 7.988, 0.037], [2.618, 8.543, 6.162], [0.112, 8.059, 7.024], [9.021, 0.742, 3.342], [4.294, 6.661, 2.568], [6.37, 2.151, 1.156], [10.469, 5.895, 2.202], [8.105, 7.258, 1.114], [6.499, 8.895, 7.273], [0.066, 0.615, 0.926]]}}, "structure_relaxed_by_dft": {"cubic_cell_side_angstrom": 10.601, "positions_angstrom": {"Al": [[3.659, 9.658, 2.818], [8.443, 9.375, 5.39], [3.933, 3.106, 10.011], [7.812, 6.766, 6.767], [2.686, 1.938, 7.989], [0.822, 10.135, 4.696], [7.383, 3.567, 8.017], [1.759, 7.095, 3.711], [3.408, 4.195, 2.388], [6.746, 0.403, 9.232], [9.66, 7.482, 4.108], [6.71, 1.33, 6.468], [8.857, 3.628, 2.772], [6.296, 4.672, 0.998], [0.838, 8.124, 0.251], [4.005, 2.98, 5.343], [4.782, 6.599, 5.459], [8.743, 4.294, 0.179], [6.398, 6.471, 9.286]], "N": [[9.946, 4.498, 1.556], [7.573, 7.731, 8.411], [2.563, 1.664, 9.956], [1.105, 9.935, 0.507], [2.91, 3.884, 0.754], [2.338, 10.575, 3.75], [7.49, 5.889, 0.257], [5.376, 9.824, 3.459], [3.387, 8.289, 7.626], [3.156, 7.595, 4.908], [4.557, 4.742, 5.822], [3.711, 8.034, 1.788], [5.329, 1.645, 5.238], [4.007, 3.156, 8.228], [5.608, 9.808, 8.358], [7.558, 3.354, 1.467], [1.11, 9.192, 6.261], [8.839, 3.53, 9.129], [7.363, 10.173, 6.494], [1.105, 1.821, 1.695], [2.244, 7.337, 9.971], [9.336, 7.75, 5.984], [6.141, 7.512, 6.309], [3.662, 9.616, 10.078], [6.117, 4.929, 8.346]], "O": [[9.058, 6.88, 2.418], [1.13, 6.809, 7.438], [3.168, 0.312, 7.616], [3.104, 2.782, 3.474], [0.6, 2.183, 7.836], [3.408, 0.52, 1.626], [3.456, 5.7, 8.123], [9.4, 0.179, 1.852], [0.562, 8.428, 3.79], [5.467, 3.254, 0.259], [10.21, 8.562, 8.499], [8.256, 10.147, 9.424], [8.396, 4.547, 4.191], [7.876, 2.79, 6.293], [5.49, 7.09, 3.631], [10.132, 1.348, 10.163], [9.513, 2.221, 3.49], [5.017, 7.162, 10.127], [9.6, 10.235, 4.379], [6.682, 1.849, 8.192], [0.693, 3.599, 9.967], [7.457, 0.677, 3.72], [9.231, 7.996, 0.114], [5.541, 1.883, 2.541], [7.824, 8.385, 4.037], [2.4, 2.686, 6.209], [6.483, 0.847, 0.29], [0.887, 6.955, 1.586], [0.271, 5.988, 3.819], [4.968, 5.242, 1.993], [10.39, 3.691, 5.819], [6.906, 8.18, 1.687], [0.525, 1.159, 5.356], [2.976, 5.79, 3.123], [8.38, 5.14, 6.751]], "Si": [[2.383, 1.352, 2.793], [5.83, 0.868, 3.819], [10.251, 2.64, 9.16], [8.792, 4.012, 5.656], [2.515, 6.951, 8.363], [3.949, 9.738, 8.391], [6.406, 8.509, 3.24], [8.754, 8.679, 9.211], [0.765, 2.453, 6.167], [1.681, 2.839, 0.4], [4.577, 4.615, 7.587], [2.628, 0.136, 0.15], [3.715, 7.983, 0.033], [2.616, 8.52, 6.17], [0.117, 8.057, 7.015], [9.007, 0.741, 3.332], [4.293, 6.661, 2.558], [6.361, 2.145, 1.161], [10.461, 5.885, 2.207], [8.099, 7.248, 1.114], [6.497, 8.897, 7.276], [0.057, 0.614, 0.915]]}}, "run_times": ["melt and quench on the learned potential PET-MAD-S 1.6 (with VASP's single points, to correct its pressure), 6 runs (101 to 103 atoms): 5,475 to 7,257 s each on 4 vCPUs (AMD EPYC).", "r²SCAN+rVV10 relaxation in VASP, 6 runs (101 to 103 atoms): 168 to 335 s each on 16 vCPUs (AMD EPYC, Intel Xeon).", "r²SCAN response to a field in VASP, 4 runs (101 to 103 atoms): 569 to 1,270 s each on 16 vCPUs (AMD EPYC, Intel Xeon).", "r²SCAN+rVV10 force constants in VASP, 4 runs (101 to 103 atoms): 338 to 542 s each on 16 vCPUs (AMD EPYC).", "r²SCAN+rVV10 elastic constants in VASP, 6 runs (101 to 103 atoms): 582 to 797 s each on 16 vCPUs (AMD EPYC, Intel Xeon).", "HSE06 levels in VASP, 4 runs (101 to 103 atoms): 89 to 155 s each on 16 vCPUs (AMD EPYC).", "r²SCAN optical spectrum in VASP, 4 runs (101 to 103 atoms): 279 to 643 s each on 16 vCPUs (AMD EPYC, Intel Xeon)."]}